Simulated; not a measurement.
{"material": "amorphous N₅₅Si₄₀H₅ at 2.577 g/cm³", "nominal_atomic_percent": {"H": 5.0, "N": 55.0, "Si": 40.0}, "how_its_cells_were_made": "Learned potentials (NEPs) cooled 6 melts of about 104 atoms (starting temperature 4000 K) at 8.8 to 35 K/ps, at the stated density. Of several coolings of each, the amorphous one of lowest energy was annealed by the learned potential PET-MAD. The amorphous ones were 6 from the NEP fitted to PBEsol. VASP, in r²SCAN+rVV10 without spin, then relaxed each glass's atoms at 0 K. Springs hindered gas molecules from forming while it was hot. The density is an input. So fast a quench leaves far more dangling bonds than a real film has, and the composition may really crystallise or unmix.", "cells": 6, "density": {"method": "It's an input.", "g_per_cm3": 2.58}, "pressure": {"method": "The static pressure at that density, in r²SCAN+rVV10 by our DFT code.", "known_error": "It was within 1.5 GPa of VASP's in 19 films. It depends on the quench, and isn't a prediction of a deposited film's stress.", "caution": "Some of these results are doubtful; see the notes after them.", "gpa": -10.2, "notes_on_the_results": {"caution": ["At this density the quenched network is strongly stretched, so the values below aren't those of a film that is free of stress."]}}, "thermal_conductivity": {"method": "Calculated by the harmonic theory of Allen and Feldman, in r²SCAN+rVV10 without spin, by our plane-wave PAW DFT code. That relaxed each cell's atoms again at its volume, to 0.003 eV/Å, and found its force constants by perturbation theory, at 500 eV and the k-point (¼, ¼, ¼). They were interpolated to 4×4×4 wavevectors, with the long-ranged forces of the Born charges. Those forces are left out in cells 1, 3 and 6, where the filled and empty levels at that k-point, which may be a defect's, lie within 0.5 eV, and the levels there are smeared by 0.05 eV. A mode's diffusivity sums its couplings to the others by the heat flux, and we gave that sum's delta function a Gaussian's standard deviation of 1.7 to 1.8 meV, which is four spacings of the lower half of the modes. The modes have Bose–Einstein statistics, and the structure is frozen at every temperature. Anharmonicity, the long free paths of sound waves, any electrons' heat and a film's interfaces are left out.", "known_error": "It failed its check, and can read far too low. For 17 films of silicon nitride, silicon and carbon at room temperature, it gave a median 0.7 of the measured value, and 0.4 to 1.0 for eight in ten. It told them apart no better than one constant does. Hydrogenated silicon came out at a third of the measured value, and a bulk diamond-like carbon at under a tenth. Three carbon films read 0.8 to 1.5 at room temperature, and 0.4 to 0.9 at 100 K.", "numerical_tests": "In tests on ten networks' cells, more k-points moved the value at 300 K by 1% or less, and the Born charges' forces by up to 3%. Twice the atoms raised silicon's by 11%. VASP's force constants, with our own sum, agreed within about 1% in one cell.", "cautions": ["Some of these results are doubtful; see the notes after them."], "at_300_k_w_per_m_k": 1.26, "its_standard_error_over_the_cells": 0.02, "by_cell_at_300_k_w_per_m_k": {"1": 1.28, "2": 1.26, "3": 1.2, "4": 1.23, "5": 1.3, "6": 1.28}, "thermal_diffusivity_at_300_k_mm2_per_s": 0.662, "by_temperature_w_per_m_k": {"100 K": 0.468, "150 K": 0.755, "200 K": 0.976, "250 K": 1.14, "300 K": 1.26, "400 K": 1.42, "500 K": 1.51, "600 K": 1.57}, "notes_on_the_results": {"cautions": ["In every cell, halving or doubling the Gaussian changes the value at 100 K by 18 to 23%."]}}, "minimum_thermal_conductivity": {"method": "Cahill and Pohl's formula, for comparison, with the speeds of sound from Voigt's averages of VASP's r²SCAN+rVV10 elastic constants. For those a learned potential proposed how the ions follow a strain.", "known_error": "For 17 films, the value at 300 K was a median 0.75 of the measured one, and 0.55 to 1.5 for eight in ten. It told them apart no better than one constant does.", "longitudinal_and_transverse_speeds_km_per_s": [9.49, 5.78], "at_300_k_w_per_m_k": 1.5, "at_high_temperature_w_per_m_k": 2.2}, "thermodynamics": {"method": "Our harmonic sums over the same r²SCAN+rVV10 modes of our DFT code, at constant volume.", "known_error": "They weren't checked against measurements. They leave out anharmonicity, expansion, the glass transition and the configurational entropy.", "heat_capacity_j_per_g_k": {"100 K": 0.171, "150 K": 0.335, "200 K": 0.491, "250 K": 0.626, "300 K": 0.74, "400 K": 0.906, "500 K": 1.01, "600 K": 1.08}, "vibrational_entropy_at_300_k_j_per_k_and_mole_of_atoms": 10.3, "zero_point_energy_mev_per_atom": 115.0}, "vibrations": {"method": "Our sums over the same harmonic r²SCAN+rVV10 modes and Allen–Feldman diffusivities of our DFT code, with the cells pooled. A participation ratio is 1 where all atoms share a mode's energy equally.", "known_error": "They weren't checked against measurements. In four cells of various glasses, VASP's wavenumbers agreed within about 5 cm⁻¹ (root mean square). So small a cell describes the lowest band poorly, and overstates a localised mode's participation ratio.", "columns": ["per cent of the modes", "their mean diffusivity in mm²/s", "per cent of the conductivity at 300 K", "their mean participation ratio at Γ", "per cent of the infrared intensity at Γ, by the Born charges of cells 2, 4 and 5"], "by_wavenumber_per_cm": {"0 to 100": [0.8, 3.715, 7.7, 0.06, 0.0], "100 to 200": [6.7, 1.167, 20.2, 0.46, 0.6], "200 to 300": [11.6, 0.8, 22.0, 0.49, 1.1], "300 to 400": [13.9, 0.703, 20.8, 0.48, 2.3], "400 to 500": [12.7, 0.564, 13.4, 0.47, 6.2], "500 to 600": [9.3, 0.493, 7.1, 0.44, 7.5], "600 to 700": [9.7, 0.321, 4.0, 0.36, 10.3], "700 to 800": [10.2, 0.21, 2.2, 0.28, 29.0], "800 to 900": [8.9, 0.212, 1.5, 0.24, 21.6], "900 to 1000": [7.0, 0.215, 0.9, 0.2, 10.9], "1000 to 1100": [4.3, 0.136, 0.3, 0.1, 4.9], "1100 to 1200": [2.2, 0.059, 0.0, 0.04, 2.9], "1200 to 1300": [1.1, 0.045, 0.0, 0.02, 1.8], "3300 to 3400": [0.1, 0.0, 0.0, 0.01, 0.2], "3400 to 3500": [1.2, 0.0, 0.0, 0.01, 0.6], "3500 to 3600": [0.4, 0.0, 0.0, 0.01, 0.1], "3600 to 3700": [0.1, 0.0, 0.0, 0.01, 0.0]}}, "dielectric_response": {"method": "Perturbation theory in r²SCAN+rVV10 by our DFT code, on a shifted 2×2×2 mesh, with the ions' part from the harmonic modes at Γ. One soft mode can dominate that part in a cell, so these are medians over cells 2, 4 and 5.", "known_error": "These weren't checked against measurements, and defect levels in a quenched cell's gap can inflate them. In 16 cells the electronic constant was a median 7% above that of a method in VASP, and the static one 11%.", "electronic_dielectric_constant": 3.93, "static_dielectric_constant": 8.03, "mean_born_charges_e": {"H": 0.33, "N": -2.38, "Si": 3.21}}, "run_times": ["r²SCAN+rVV10 relaxation, perturbation theory and Allen–Feldman sums in our DFT code, 3 runs (103 atoms): 547 to 850 s each on 16 vCPUs (AMD EPYC).", "r²SCAN+rVV10 relaxation, perturbation theory with a field and Allen–Feldman sums in our DFT code, 3 runs (104 to 106 atoms): 630 to 657 s each on 16 vCPUs (AMD EPYC)."]}